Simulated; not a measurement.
{"formula": "NaAlSi3O8", "space_group": "P-1", "property": "large polarons", "method": {"name": "r²SCAN, by Fröhlich's model and Feynman's solution of it, from the band masses, the Born charges and the vibrations at Γ", "program": "dft", "known_error": "In our tests on six simple semiconductors and halides, the electrons' coupling lay within 20% of the value that follows from measurements in five (listed by Devreese, arXiv:cond-mat/0004497) and was half of it in CuCl (whose measured phonon we took from memory), and holes, edges of d or f bands and compounds of Pb, Bi or Po weren't tested."}, "notes": ["Masses are in electron masses, at the polar phonons' energy from each band edge, and α is the Fröhlich coupling. The model leaves out short-range forces, which can trap a carrier whatever its α.", "Here k is in the reciprocal vectors of the cell that is given.", "The remaining notes are on the crystal's structure and ground state.", "The gap in r²SCAN is typically 20 to 30% too narrow, by our tests."], "caution": "Some of these results are doubtful; see the notes after them.", "values": {"electron_frohlich_coupling": 2.77, "electron_polaron_binding_meV": 182, "electron_polaron_mass_m_e": 0.87, "hole_frohlich_coupling": 10.0, "hole_polaron_binding_meV": null, "hole_polaron_mass_m_e": null, "mean_longitudinal_polar_phonon_meV": 63}, "structure": {"cell": {"a": 7.174, "b": 7.429, "c": 7.714, "alpha": 115.16, "beta": 107.47, "gamma": 100.48}, "sites": [["Na", "2i", 0.1448, 0.2747, 0.2521], ["Al", "2i", 0.2077, 0.842, 0.1764], ["Si", "2i", 0.237, 0.1823, 0.8252], ["Si", "2i", 0.3123, 0.5807, 0.7996], ["Si", "2i", 0.3595, 0.7965, 0.5599], ["O", "2i", 0.0338, 0.1225, 0.8656], ["O", "2i", 0.1898, 0.7063, 0.9198], ["O", "2i", 0.2245, 0.3288, 0.7176], ["O", "2i", 0.2599, 0.9683, 0.6704], ["O", "2i", 0.2679, 0.7081, 0.3108], ["O", "2i", 0.278, 0.5902, 0.5848], ["O", "2i", 0.3892, 0.1025, 0.3198], ["O", "2i", 0.4376, 0.317, 0.0538]], "relaxed_in": "r²SCAN", "starting_structure": "a measured one from the Crystallography Open Database"}, "ground_state": {"method": "r²SCAN", "program": "dft", "energy_above_hull_meV_per_atom": 0, "magnetic_order": "none"}, "notes_on_the_results": {"notes": ["ε∞ is 2.35 and ε₀ is 5.67, and 1/ε∞ − 1/ε₀, as a mean over directions, is 0.245. The longitudinal polar modes that screen most lie between 13 and 150 meV. One mean stands for them only roughly.", "Electrons, at Γ: the conductivity mass is 0.49, and α uses ⟨√m⟩² = 0.49. Summed over the polar modes, α is 2.77, and with a mean phonon of 63 meV the length √(ħ/2mω) is 11.1 Å. The polaron is bound by 182 meV, and its mass is 0.87.", "Holes, at the zone-boundary point k = (0.5, 0, −0.5): the conductivity mass is 5.4, and α uses ⟨√m⟩² = 6.6. Summed over the polar modes, α is 10.01, and with a mean phonon of 64 meV the length √(ħ/2mω) is 3.0 Å. The polaron is bound by 863 meV, and its mass is 2300. With the band's anisotropy, the coupling is taken to add to the polaron's mass as α = 13.16 would in a round band. By direction and band, the masses run from about 2.4 to 18 or more, so one mass stands for them only roughly. The polaron's binding and mass count as no value, since so strongly coupled a carrier may well trap itself and hop, which a large polaron's model doesn't describe."]}, "run_times": {"this_property": ["r²SCAN DFPT Γ-point phonons, permittivity and Born charges with their ground state (26 atoms, 36 k-points, further k-points of its own for the field's response): 62 s on 16 vCPUs (AMD EPYC).", "r²SCAN single point with band energies, 2 runs (26 atoms, 36 k-points, bands at 189 k-points): 17 s each on 16 vCPUs (AMD EPYC).", "Together these used 26 vCPU-minutes."]}}